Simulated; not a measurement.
{"material": "amorphous Al₀.₆Sr₀.₄O₁.₃ on GaN", "family": "amorphous insulators on GaN and silicon carbide", "design": {"channel": "GaN", "host": "Al", "guest": "Sr", "share": 0.4, "nitrogen": 0}, "what": "one cell of amorphous Al₀.₆Sr₀.₄O₁.₃", "formula": "Al30Sr20O65", "method": "Quenched from the melt with the learned potential PET-MAD, which also gave the vibrations, and relaxed with its cell in r²SCAN (our DFT code). The gap with vibrations is from one snapshot, so its difference from the gap at rest is noisy. A gap is at Γ. It passes over one filled level for every 20 anions, and up to as many empty ones that are spread over fewer than ten atoms. Our DFT code is version 0.2.0, and VASP is version 6.6.1, in our patched build r10. PET-MAD gives forces in two ways, as the gradient of its energy and by a quicker direct prediction, which needn't agree with it. This cell was quenched with the gradient, and the glasses in the method's own check against measurements with the direct forces. The optical permittivity is from r²SCAN in VASP.", "check_against_measurements": {"summary": "Barriers for holes were compared with 18 photoemission values from three groups, mostly of simple oxides on GaN. A change of insulator within one group's values was 0.63 eV off, against 1.03 eV for predicting no change, but among the metal oxides alone it was hardly better than predicting no change. Barriers for electrons failed the same check (1.6 eV off, no better than no change), and oxynitrides, the interface's own dipole and the other properties are unchecked.", "properties": {"barrier for holes": {"bar": "missed, with an error in a change of 0.63 eV, where 0.5 was allowed and predicting no change gives 1.03", "least_change_taken_as_resolved": "0.65 eV"}}, "failed": {"barrier for electrons": "an error in a change of 1.63 eV, against a bar of 0.50 and 1.60 for predicting no change"}}, "known_limit": "Against 12 measured cases on GaN and SiC, ten of this method's conduction edges were within about 0.8 eV, as often high as low. MgO's was about 3 eV too low, and that of an oxide of Al and Ti 1.5 eV too high. So a change in the barrier for electrons between insulators was no better than predicting none.", "caveats": ["By our own rule, a cell is partly crystallised if its cations' strongest Bragg peak is over half a perfect crystal's. Glassy ones have 0.15 to 0.4 of it, and some lie between.", "The hybrid's gaps of these glasses can miss those of real films by about 2 eV either way. Silica's is 9.9 eV against a measured 8.9 (Afanas'ev and Stesmans, 2000), and MgO's barriers on GaN are 2.3 eV for holes and 0.1 for electrons, against a measured 1.2 and 2.8 (Supardan and colleagues, 2019)."], "quench_ps": 13.8, "partly_crystallised": false, "density_g_cm3": 3.469, "optical_permittivity_zz": 2.723, "gap_ev": {"r2scan": 3.865, "hse06": 4.872, "dielectric_dependent_pbe0": 6.691, "dielectric_dependent_pbe0_with_vibrations": 6.569}, "cations": {"Al": {"anions_around": 4.033, "median_bond_angstrom": 1.761}, "Sr": {"anions_around": 6.25, "median_bond_angstrom": 2.587}}, "largest_force_left_ev_angstrom": 0.021, "structure_from_learned_potential": {"lattice_angstrom": [[11.989, 0.0, 0.0], [0.0, 11.989, 0.0], [0.0, 0.0, 11.989]], "sites_fractional": [["O", 0.4942, 0.8761, 0.5794], ["O", 0.7208, 0.0389, 0.7717], ["Sr", 0.4298, 0.6785, 0.9213], ["O", 0.7435, 0.2824, 0.8819], ["Al", 0.9195, 0.7901, 0.7643], ["Al", 0.7489, 0.8226, 0.972], ["Al", 0.0825, 0.0755, 0.0921], ["Al", 0.4166, 0.611, 0.1805], ["O", 0.3773, 0.0185, 0.4305], ["Sr", 0.1695, 0.691, 0.6862], ["O", 0.4771, 0.9914, 0.7906], ["Al", 0.1779, 0.4841, 0.8669], ["Sr", 0.268, 0.3422, 0.1615], ["O", 0.7021, 0.5018, 0.3815], ["Al", 0.9531, 0.504, 0.7165], ["Sr", 0.8801, 0.8709, 0.2686], ["Al", 0.4974, 0.4117, 0.0248], ["O", 0.9232, 0.5362, 0.3324], ["O", 0.052, 0.8579, 0.7677], ["Al", 0.1955, 0.1185, 0.8648], ["O", 0.0213, 0.1885, 0.4234], ["Al", 0.8465, 0.1299, 0.1822], ["O", 0.4, 0.0182, 0.1683], ["Al", 0.4238, 0.7554, 0.6297], ["O", 0.4608, 0.8067, 0.358], ["O", 0.2332, 0.0001, 0.7768], ["Al", 0.67, 0.2325, 0.9974], ["Sr", 0.2271, 0.9963, 0.3026], ["O", 0.9687, 0.4635, 0.573], ["O", 0.6735, 0.2317, 0.4028], ["O", 0.8393, 0.0518, 0.5139], ["O", 0.1899, 0.8786, 0.5811], ["O", 0.9465, 0.0334, 0.1227], ["Al", 0.6006, 0.0295, 0.8596], ["O", 0.6614, 0.3304, 0.6431], ["O", 0.6909, 0.6868, 0.9578], ["O", 0.3161, 0.106, 0.9518], ["O", 0.8231, 0.4527, 0.7602], ["O", 0.8754, 0.8395, 0.9008], ["Al", 0.424, 0.2028, 0.909], ["Sr", 0.8759, 0.0823, 0.9063], ["Al", 0.3548, 0.9175, 0.824], ["Sr", 0.8716, 0.6678, 0.531], ["Sr", 0.1085, 0.5269, 0.4179], ["O", 0.4138, 0.2452, 0.7686], ["O", 0.3711, 0.6085, 0.3173], ["O", 0.1916, 0.6346, 0.8918], ["O", 0.5339, 0.4964, 0.9128], ["Al", 0.4866, 0.9226, 0.4419], ["O", 0.2974, 0.453, 0.7858], ["Sr", 0.3907, 0.08, 0.6225], ["Al", 0.986, 0.0571, 0.4863], ["Sr", 0.9786, 0.4801, 0.1483], ["O", 0.772, 0.7233, 0.3567], ["O", 0.4002, 0.3071, 0.0038], ["O", 0.4799, 0.447, 0.4992], ["O", 0.3695, 0.3122, 0.3347], ["O", 0.1667, 0.4582, 0.0156], ["Al", 0.2929, 0.3196, 0.7269], ["Al", 0.1224, 0.9536, 0.6824], ["O", 0.54, 0.6886, 0.1463], ["Sr", 0.0565, 0.2727, 0.6318], ["O", 0.468, 0.2247, 0.5168], ["Al", 0.7754, 0.0927, 0.6449], ["O", 0.1005, 0.3798, 0.2808], ["O", 0.6499, 0.1043, 0.5701], ["O", 0.8251, 0.8178, 0.6596], ["O", 0.5355, 0.6659, 0.665], ["Sr", 0.7336, 0.4906, 0.9399], ["O", 0.7577, 0.1429, 0.0672], ["O", 0.7933, 0.0546, 0.2941], ["O", 0.3143, 0.6497, 0.0862], ["Al", 0.7162, 0.0792, 0.4194], ["Al", 0.12, 0.8279, 0.4631], ["O", 0.0646, 0.4435, 0.7864], ["O", 0.215, 0.8021, 0.3546], ["Al", 0.383, 0.34, 0.4788], ["O", 0.3535, 0.7892, 0.7539], ["O", 0.0481, 0.0624, 0.6215], ["O", 0.7452, 0.8144, 0.1207], ["Sr", 0.5689, 0.3939, 0.2888], ["Al", 0.6806, 0.6792, 0.1073], ["Al", 0.79, 0.5892, 0.3032], ["Sr", 0.5529, 0.6241, 0.4519], ["Al", 0.3365, 0.7311, 0.3875], ["Al", 0.0445, 0.2454, 0.2867], ["Al", 0.6082, 0.2429, 0.5398], ["O", 0.2721, 0.329, 0.5799], ["O", 0.3487, 0.8784, 0.9632], ["O", 0.6222, 0.346, 0.0741], ["Sr", 0.5615, 0.8928, 0.1909], ["Al", 0.1854, 0.6044, 0.04], ["O", 0.5608, 0.1486, 0.937], ["O", 0.6022, 0.9895, 0.3794], ["Al", 0.3195, 0.9903, 0.0525], ["O", 0.1881, 0.2317, 0.7783], ["O", 0.1796, 0.9651, 0.0961], ["O", 0.0346, 0.9398, 0.4094], ["O", 0.3389, 0.692, 0.5307], ["O", 0.764, 0.5699, 0.1558], ["Al", 0.7702, 0.3174, 0.7418], ["Sr", 0.5069, 0.463, 0.7059], ["O", 0.9572, 0.6495, 0.7375], ["O", 0.0769, 0.1042, 0.9467], ["O", 0.1323, 0.1652, 0.1971], ["Sr", 0.0862, 0.8197, 0.9736], ["O", 0.6425, 0.9142, 0.9364], ["O", 0.4479, 0.4729, 0.1473], ["Sr", 0.8459, 0.3625, 0.4277], ["Sr", 0.6445, 0.8376, 0.7135], ["Sr", 0.4737, 0.1439, 0.3155], ["O", 0.8563, 0.2092, 0.6893], ["O", 0.0603, 0.7032, 0.5032], ["O", 0.0653, 0.6601, 0.0965], ["O", 0.9093, 0.2572, 0.2255]]}, "structure_after_r2scan": {"lattice_angstrom": [[11.944, -0.228, 0.192], [-0.228, 12.362, 0.029], [0.192, 0.029, 11.682]], "sites_fractional": [["O", 0.4933, 0.8797, 0.5746], ["O", 0.7251, 0.0408, 0.7755], ["Sr", 0.4409, 0.6675, 0.8961], ["O", 0.7315, 0.3021, 0.8725], ["Al", 0.9231, 0.7798, 0.7736], ["Al", 0.7364, 0.817, 0.9797], ["Al", 0.0807, 0.0736, 0.0956], ["Al", 0.4108, 0.6034, 0.1844], ["O", 0.3783, 0.0249, 0.4328], ["Sr", 0.1684, 0.6986, 0.6831], ["O", 0.4828, 0.9844, 0.7972], ["Al", 0.1884, 0.4768, 0.8611], ["Sr", 0.2677, 0.3374, 0.162], ["O", 0.7074, 0.4989, 0.388], ["Al", 0.9645, 0.5046, 0.7186], ["Sr", 0.862, 0.8792, 0.2825], ["Al", 0.4976, 0.4099, 0.0234], ["O", 0.9283, 0.536, 0.3263], ["O", 0.0537, 0.8556, 0.7806], ["Al", 0.1996, 0.114, 0.8619], ["O", 0.0229, 0.1787, 0.4287], ["Al", 0.8467, 0.1352, 0.1793], ["O", 0.3996, 0.0173, 0.1685], ["Al", 0.4226, 0.7601, 0.6256], ["O", 0.4493, 0.813, 0.3519], ["O", 0.2386, 0.0015, 0.7708], ["Al", 0.6737, 0.2388, 0.9931], ["Sr", 0.22, 0.0078, 0.3167], ["O", 0.9831, 0.4671, 0.5717], ["O", 0.6814, 0.2305, 0.3981], ["O", 0.8284, 0.0489, 0.5196], ["O", 0.1788, 0.8825, 0.5777], ["O", 0.9407, 0.0352, 0.1236], ["Al", 0.6026, 0.0274, 0.8694], ["O", 0.6647, 0.3452, 0.6292], ["O", 0.6643, 0.689, 0.9716], ["O", 0.3161, 0.1044, 0.954], ["O", 0.8251, 0.464, 0.7514], ["O", 0.8662, 0.8289, 0.9081], ["Al", 0.4284, 0.1996, 0.9122], ["Sr", 0.8817, 0.0451, 0.915], ["Al", 0.352, 0.9163, 0.8234], ["Sr", 0.8673, 0.6507, 0.5396], ["Sr", 0.1164, 0.5405, 0.4054], ["O", 0.4172, 0.237, 0.768], ["O", 0.3328, 0.6142, 0.312], ["O", 0.2094, 0.6222, 0.8805], ["O", 0.5353, 0.4924, 0.9061], ["Al", 0.478, 0.9263, 0.4359], ["O", 0.3085, 0.4404, 0.7819], ["Sr", 0.413, 0.0841, 0.6248], ["Al", 0.9785, 0.0531, 0.4959], ["Sr", 0.9892, 0.4711, 0.1436], ["O", 0.7709, 0.7129, 0.3628], ["O", 0.4032, 0.3027, 0.0049], ["O", 0.4695, 0.4578, 0.481], ["O", 0.3738, 0.3033, 0.3261], ["O", 0.1775, 0.4555, 0.0152], ["Al", 0.2998, 0.3099, 0.7261], ["Al", 0.1187, 0.9534, 0.687], ["O", 0.5448, 0.6712, 0.1942], ["Sr", 0.0624, 0.2749, 0.6296], ["O", 0.4737, 0.2376, 0.5118], ["Al", 0.7702, 0.108, 0.6479], ["O", 0.1003, 0.3754, 0.2902], ["O", 0.6415, 0.1148, 0.5777], ["O", 0.8321, 0.7999, 0.6649], ["O", 0.5312, 0.6747, 0.6636], ["Sr", 0.7323, 0.5008, 0.9372], ["O", 0.7659, 0.1546, 0.0582], ["O", 0.7906, 0.0594, 0.2929], ["O", 0.3334, 0.648, 0.072], ["Al", 0.7124, 0.0836, 0.4191], ["Al", 0.1066, 0.8301, 0.4618], ["O", 0.0684, 0.4393, 0.789], ["O", 0.2071, 0.8136, 0.3511], ["Al", 0.3832, 0.3404, 0.4706], ["O", 0.3495, 0.793, 0.7522], ["O", 0.0362, 0.0564, 0.6352], ["O", 0.7379, 0.8096, 0.1316], ["Sr", 0.5751, 0.3961, 0.2859], ["Al", 0.676, 0.6753, 0.1254], ["Al", 0.7965, 0.5855, 0.3038], ["Sr", 0.5526, 0.6337, 0.4309], ["Al", 0.3222, 0.7383, 0.3824], ["Al", 0.0446, 0.2426, 0.2916], ["Al", 0.6132, 0.2489, 0.5351], ["O", 0.2749, 0.3205, 0.5779], ["O", 0.3284, 0.8811, 0.966], ["O", 0.6207, 0.3462, 0.0745], ["Sr", 0.5484, 0.8877, 0.1798], ["Al", 0.202, 0.5982, 0.0327], ["O", 0.5635, 0.1474, 0.9406], ["O", 0.5999, 0.992, 0.3771], ["Al", 0.3129, 0.9923, 0.0566], ["O", 0.1885, 0.2281, 0.7808], ["O", 0.1733, 0.9678, 0.1101], ["O", 0.0218, 0.9391, 0.4151], ["O", 0.332, 0.7003, 0.5289], ["O", 0.7652, 0.5704, 0.1544], ["Al", 0.7692, 0.3326, 0.7318], ["Sr", 0.5092, 0.4678, 0.6905], ["O", 0.9676, 0.6454, 0.7502], ["O", 0.0791, 0.0912, 0.9455], ["O", 0.1311, 0.1669, 0.1968], ["Sr", 0.1062, 0.8136, 0.9879], ["O", 0.645, 0.9203, 0.9531], ["O", 0.445, 0.4711, 0.1488], ["Sr", 0.8525, 0.3677, 0.4297], ["Sr", 0.6538, 0.8529, 0.6915], ["Sr", 0.4793, 0.1456, 0.3061], ["O", 0.8496, 0.2281, 0.6711], ["O", 0.0536, 0.7038, 0.5017], ["O", 0.0833, 0.6491, 0.0959], ["O", 0.913, 0.2564, 0.2272]]}, "run_times": ["r²SCAN and HSE06 on the channel's crystal in our DFT code (4 atoms): 11 s on 16 vCPUs (Intel Xeon).", "melt and quench of the insulator on the channel with PET-MAD, 10 runs (299 atoms): 1,103 to 1,937 s each on 16 vCPUs (AMD EPYC).", "r²SCAN relaxation of the stack in our DFT code, 10 runs (389 atoms): 391 to 664 s each on 16 vCPUs (AMD EPYC, Intel Xeon).", "melt, quench and vibrations of the glass with PET-MAD, on its energy's gradient, 6 runs (115 atoms): 4,241 to 4,320 s each on 4 vCPUs (AMD EPYC).", "r²SCAN relaxation of the glass in our DFT code, 6 runs (115 atoms): 135 to 462 s each on 16 vCPUs (AMD EPYC, Intel Xeon).", "levels of the glass in our DFT code, once with HSE06 and twice with dielectric-dependent PBE0, 6 runs (115 atoms): 207 to 743 s each on 16 vCPUs (AMD EPYC, Intel Xeon)."]}